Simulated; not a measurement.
{"formula": "Rb2RuO4", "space_group": "Pnma", "property": "surface energy and band edges", "of": {"face": "(0 1 0)", "termination": "O, with Rb2RuO2 at 1.44 Å beneath it as cut"}, "method": {"name": "r²SCAN on a slab, with HSE06 for the band edges that are marked so", "program": "dft", "known_error": "Magnets with a gap are untested, and on ten faces of other crystals ionisation energies were on average 0.8 eV too low in r²SCAN and 0.4 eV off in HSE06, and up to 1.7 and 1.1 too low."}, "notes": ["The slab was started in the crystal's magnetic order, and no other was tried at the face.", "The band edges are the crystal's own, and leave out the face's states in the gap.", "The moments are sizes, for each element's outermost atoms, however deep those lie. Each is within a sphere whose radius is about 0.4 of its atom's shortest bond, so a change in that bond at the face changes the value by that alone.", "The cut breaks 22.4 Rb–O (2.86 to 3.42 Å) bonds per nm², for the two new faces together.", "The slab's atoms weren't shaken in DFT, so any distortion that orders the orbitals at the face may have been missed. In our tests with a U on six faces whose ions have a choice of orbitals, shaking lowered two surface energies, by 12 and 23%.", "The slab is bare and stoichiometric. A learned potential (PET-OMat) chose its cut and starting positions, from which r²SCAN relaxed it, with its middle held. A reconstruction may have been missed.", "The remaining notes are on the crystal's structure and ground state.", "r²SCAN can choose the wrong magnetic order, or give one to a crystal that really has none."], "caution": "The crystal's structure or ground state is in some doubt; see the notes after the results.", "values": {"surface_energy_J_per_m2": 0.26, "ionisation_energy_eV": 4.55, "electron_affinity_eV": 3.18, "ionisation_energy_hse06_eV": 5.57, "electron_affinity_hse06_eV": 2.87, "gap_at_face_eV": 1.08, "filled_surface_states_above_valence_top_eV": 0.29, "tensile_surface_stress_averaged_over_directions_N_per_m": -0.1, "outer_atoms_move_out_from_slab_middle_A": {"O": -0.16}, "moment_within_spheres_of_topmost_atoms_μB": {"Ru": 0.78}, "their_moment_within_spheres_in_the_crystal_μB": {"Ru": 0.79}}, "structure": {"cell": {"a": 8.098, "b": 6.219, "c": 11.041}, "sites": [["Rb", "4c", 0.007, 0.25, 0.2045], ["Rb", "4c", 0.342, 0.25, 0.9203], ["Ru", "4c", 0.2811, 0.25, 0.5778], ["O", "4c", 0.1956, 0.25, 0.4291], ["O", "4c", 0.4984, 0.25, 0.5758], ["O", "8d", 0.2024, 0.0182, 0.6513]], "relaxed_in": "r²SCAN", "starting_structure": "a calculated one from the Materials Project", "slab": {"atoms": 112, "thickness_A": 24.9, "surface_cell": {"a": 8.1, "b": 11.04, "gamma": 90.0}}}, "ground_state": {"method": "r²SCAN", "program": "dft", "energy_above_hull_meV_per_atom": 0, "magnetic_order": "antiferromagnetic"}, "notes_on_the_results": {"notes": ["The remaining notes are on the crystal's structure and ground state.", "Learned potentials relaxed some other structures of this formula and put them higher, and DFT didn't calculate them, so one may still be lower.", "Without a U, the gap in r²SCAN of a compound with moments on an open d shell can be several times too narrow.", "The ground state leaves out spin–orbit coupling, which is strong on Ru, and can change or remove the moments, and with them the order and any gap."]}, "run_times": {"this_property": ["The learned potential PET-OMat, first guess at the structure, which DFT may not use (56 atoms): 11 s on 4 vCPUs (AMD EPYC).", "The learned potential PET-OMat, screening and relaxations of candidate slabs, 5 runs: from 9 s (at most 96 atoms) to 23 min (at most 200 atoms, 10 faces) on 16 vCPUs, summing to 36 min.", "r²SCAN relaxation in a fixed cell, 6 runs (4 k-points, spin-polarised, cell with vacuum): from 66 s (56 atoms, 5 steps) to 8.7 min (168 atoms, 8 steps) on 16 vCPUs (AMD EPYC), summing to 28 min.", "r²SCAN single point, 10 runs (spin-polarised, cell with vacuum): from 29 s (56 atoms, 2 k-points) to 6.6 min (168 atoms, 9 k-points) on 16 vCPUs (AMD EPYC), summing to 25 min.", "r²SCAN single point, 3 runs (56 atoms, spin-polarised): from 71 s (12 k-points) to 3.1 min (6 k-points, cell with vacuum) on 4 vCPUs (Intel Xeon), summing to 6.7 min.", "r²SCAN single point, 2 runs (spin-polarised): 80 s (56 atoms, 54 k-points) and 2.0 min (112 atoms, 9 k-points, cell with vacuum) on 16 vCPUs.", "r²SCAN single point with band energies, 5 runs (spin-polarised): from 18 s (56 atoms, 8 k-points, bands at 1 k-point) to 13 min (168 atoms, 9 k-points, bands at 14 k-points, cell with vacuum) on 16 vCPUs (AMD EPYC), summing to 34 min.", "HSE06 single point with band energies (56 atoms, 4 k-points, bands at 3 k-points, spin-polarised): 58 s on 32 vCPUs (AMD EPYC).", "HSE06 single point, 4 runs (spin-polarised, cell with vacuum): from 96 s (56 atoms, 2 k-points) to 30 min (112 atoms, 4 k-points) on 16 vCPUs (AMD EPYC), summing to 61 min.", "r²SCAN relaxation in a fixed cell, 2 runs (4 k-points, spin-polarised, cell with vacuum): 73 s (56 atoms, 7 steps) and 4.0 min (112 atoms, 5 steps) on 16 vCPUs.", "Together these used 52 vCPU-hours.", "These runs were for 4 cuts of its faces together."]}}